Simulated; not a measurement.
{"film": "amorphous In–Zn oxide (In:Zn = 1:2)", "defect": "an oxygen vacancy", "method": "Plane-wave PAW DFT in VASP 6.6.1, with the potentials In_d, Ga_d_GW, Zn, O and H, at 450 eV, in a periodic amorphous cell of about 72 metal atoms, made self-consistent at the one k-point (¼, ¼, ¼). Each run begins with a rough one in PBEsol, which in a charged cell gives a BRMIX warning, as it starts from neutral atoms. Every run is a single point at a structure that r²SCAN relaxed in our DFT code, in a cell that a learned potential had quenched. A defect's structure is a minimum from a search about one site. It needn't be the lowest there, nor its charge the stable one. The cell has one defect for about 100 O, and a uniform background cancels any charge. Its O are matched to the perfect film's by the least movement, which also names any vacant site, and a distance from the defect is from the nearest of that site and its H. r²SCAN and LAK are meta-GGAs, and HSE06 is a screened hybrid. A hyperfine coupling, as ESR or ENDOR sees it, is between the cell's one unpaired electron and a nucleus, with the atoms at rest, scalar relativity and no spin–orbit coupling. It has an isotropic (Fermi contact) part and a dipolar one, and its principal values include both. The core's polarisation is included for O, and left out for the metals. The nuclear g-factors are 5.586 for ¹H, −0.758 for ¹⁷O, 1.231 for ¹¹⁵In, 1.344 for ⁶⁹Ga and 0.350 for ⁶⁷Zn, from PySCF's table. An atom's spin is that within its own sphere, so the atoms' spins add up to less than one, and H's small sphere holds only about 37% of a neutral H atom's. The spread is the share of the atoms over which the spin lies, by the participation ratio of their spins' sizes. The pattern's standard deviation is that in field of all the ESR lines together, resolved splittings included, from the couplings of all the cell's In, Ga and H, taken as those isotopes, over all directions, at a g of 2 and in a much greater field. It isn't one line's width, and where one nucleus gives most of it, ESR may see separate lines. In, Ga and Zn count as bonded to O within 2.65, 2.35 and 2.5 Å, and to H within 2.45, 2.2 and 2.25, and H to O within 1.3.", "film's_making": "The film is modelled by 7 cubic, periodic and stoichiometric cells of 156 atoms, with no surface and no hydrogen of their own. A learned potential cooled each from a melt, at 10 K/ps from 1,900 to 700 K, at no pressure. 1 more of this film's cells was dropped for beginning to crystallise. r²SCAN relaxed the cells to zero pressure, though a cube keeps a shear stress of about 1 GPa, and aged them: it put a vacancy (neutral, and +2) or a proton at each O, or a hydride beside each metal atom, relaxed, undid that and relaxed again, and kept any form that was over 0.04 eV lower with no O–O or metal–metal bond. A wider search can still find lower ones. A sputtered or ALD film isn't made so, and its structure may differ.", "known_errors": "Such a form is almost never the stable one, and many sites have none. Of about 2,100, 99% lay over the mean of the two neighbouring charges in HSE06, and a neutral H atom by 1.7 to 3.2 eV. In eight small radicals in r²SCAN, each element's largest principal values were on average within 3% of those of PySCF with all electrons. In another, whose spin lies in a p orbital of O, r²SCAN's isotropic part there was 50% too large, and HSE06's 4%. At a Zn with spin in its d shell, the core's term that is left out can exceed the isotropic coupling. In six defects' cells in r²SCAN, four k-points moved the largest isotropic coupling by at most 3%, though in three the gap closed, so a larger cell, which wasn't tried, might not hold the electron so. LAK's and HSE06's values are at r²SCAN's structure, and would differ at their own. No second code has repeated a film.", "lab_check": "Against the largest principal values at ten nuclei, of interstitial Zn in ZnSe, H in CaF₂, muonium in MgO and the radicals ZnH, GaO and InO, HSE06's median miss was 5%, with eight within 30%, which passes our bars of 15% and three quarters. r²SCAN's was 5%, and LAK's 6%. But the only Ga and In among them, in GaO and InO, were 46 and 68% too small in HSE06, 30 and 44% in r²SCAN, and 10 and 12% in LAK. We found no measured coupling of a vacancy, or in a film.", "series": "Hyperfine couplings: oxygen vacancies in amorphous In–Zn oxide (In:Zn = 1:2)", "cell": {"name": "cell 4, site 146", "atoms_with_no_defect": "In24 Zn48 O84", "side_Å": 12.48, "film's_density_g/cm³": 6.17}, "charge": "+1", "metals_about_the_vacant_site_in_the_perfect_film": "In2Zn", "atoms_within_4_Å_of_the_defect_or_described_below,_by_their_numbers_in_this_cell,_xyz_in_Å": "the vacant site: 0.00 0.00 0.00; Zn 66: 0.85 1.28 0.79; In 13: -1.51 0.73 -0.68; In 20: 0.33 -2.16 0.68; O 138: -1.36 -1.90 -0.51; O 127: 2.15 1.70 -0.57; O 92: 2.30 -1.68 0.01; O 128: 1.63 0.64 2.41; O 153: -0.43 1.95 -2.24; O 136: -3.07 -0.08 0.74; In 17: 3.08 -0.09 -1.13; O 116: -2.44 -0.15 -2.39; O 145: 0.42 3.01 1.57; O 115: 0.38 -2.03 2.75; Zn 27: 1.57 2.09 -2.46; O 82: -2.51 2.60 -0.20; In 8: -1.68 -2.26 -2.58; Zn 70: -3.39 -1.87 -0.09; O 77: -0.21 -1.33 -3.69; Zn 32: -2.95 -0.58 2.57; O 142: 2.36 0.49 -3.17; Zn 37: 3.74 2.73 0.06", "electrons": "one more than O²⁻, OH⁻, H⁻ and H₂ need", "spin's_spread": {"r²SCAN": 0.07, "LAK": 0.063, "HSE06": 0.056}, "atom_with_the_most_spin_in_its_sphere": {"r²SCAN": "In 13", "LAK": "In 13", "HSE06": "In 13"}, "nuclei,_which_are_any_H_and_the_atoms_with_the_most_spin_or_contact_density": [{"nucleus": "¹¹⁵In of atom 13", "neighbours": "O at 2.14, 2.17, 2.25, 2.27 and 2.64 Å; nearest metal Zn at 2.84 Å", "from_the_defect_Å": 1.81, "in_the_perfect_film": "O at 2.03, 2.09, 2.11, 2.21 and 2.28 Å; nearest metal Zn at 2.92 Å", "moved_from_there_Å": 0.24, "spin_in_s,_p_and_d": {"r²SCAN": "0.068 0.063 0.009", "LAK": "0.075 0.073 0.006", "HSE06": "0.088 0.067 0.010"}, "isotropic_coupling_MHz": {"r²SCAN": 2048, "LAK": 2087, "HSE06": 2412}, "principal_values_MHz": {"r²SCAN": [1977, 1981, 2187], "LAK": [2007, 2013, 2241], "HSE06": [2331, 2336, 2571]}}, {"nucleus": "⁶⁷Zn of atom 66", "neighbours": "O at 1.91, 1.92 and 1.95 Å; nearest metal In at 2.84 Å", "from_the_defect_Å": 1.73, "in_the_perfect_film": "O at 1.88, 1.94, 1.95 and 1.96 Å; nearest metal In at 2.87 Å", "moved_from_there_Å": 0.22, "spin_in_s,_p_and_d": {"r²SCAN": "0.028 0.048 0.013", "LAK": "0.030 0.052 0.010", "HSE06": "0.031 0.051 0.010"}, "isotropic_coupling_MHz": {"r²SCAN": 120, "LAK": 126, "HSE06": 132}, "principal_values_MHz": {"r²SCAN": [109, 113, 140], "LAK": [114, 117, 147], "HSE06": [120, 123, 152]}}, {"nucleus": "¹⁷O of atom 153", "neighbours_(and_how_many_O_each_metal_has)": "Zn at 1.99 Å (4 O), Zn at 2.02 Å (4 O), Zn at 2.07 Å (4 O), In at 2.25 Å (5 O)", "from_the_defect_Å": 3.0, "in_the_perfect_film": "Zn at 2.01 Å (4 O), Zn at 2.04 Å (5 O), Zn at 2.09 Å (4 O), In at 2.21 Å (5 O)", "moved_from_there_Å": 0.12, "spin_in_s,_p_and_d": {"r²SCAN": "0.005 0.078 0.000", "LAK": "0.005 0.078 0.000", "HSE06": "0.005 0.080 0.000"}, "isotropic_coupling_MHz": {"r²SCAN": -38.4, "LAK": -41.9, "HSE06": -40.8}, "principal_values_MHz": {"r²SCAN": [-23.6, -23.8, -67.9], "LAK": [-27.9, -28.3, -69.5], "HSE06": [-25.3, -25.4, -71.7]}}, {"nucleus": "¹⁷O of atom 138", "neighbours_(and_how_many_O_each_metal_has)": "Zn at 2.07 Å (4 O), In at 2.09 Å (4 O), In at 2.13 Å (5 O), In at 2.64 Å (5 O)", "from_the_defect_Å": 2.39, "in_the_perfect_film": "Zn at 1.96 Å (4 O), In at 2.07 Å (5 O), In at 2.14 Å (5 O)", "moved_from_there_Å": 0.57, "spin_in_s,_p_and_d": {"r²SCAN": "0.005 0.047 0.000", "LAK": "0.005 0.050 0.000", "HSE06": "0.005 0.046 0.000"}, "isotropic_coupling_MHz": {"r²SCAN": -41.2, "LAK": -42.3, "HSE06": -44.3}, "principal_values_MHz": {"r²SCAN": [-31.5, -32.3, -59.8], "LAK": [-32.9, -33.4, -60.5], "HSE06": [-34.2, -35.3, -63.5]}}, {"nucleus": "¹¹⁵In of atom 20", "neighbours": "O at 2.07, 2.07, 2.09 and 2.14 Å; nearest metal Zn at 3.12 Å", "from_the_defect_Å": 2.29, "in_the_perfect_film": "O at 2.05, 2.14, 2.14, 2.16 and 2.23 Å; nearest metal Zn at 2.98 Å", "moved_from_there_Å": 0.3, "spin_in_s,_p_and_d": {"r²SCAN": "0.002 0.001 0.002", "LAK": "0.000 -0.001 0.002", "HSE06": "0.002 0.001 0.002"}, "isotropic_coupling_MHz": {"r²SCAN": 56.9, "LAK": 8.9, "HSE06": 58.0}, "principal_values_MHz": {"r²SCAN": [52.5, 53.5, 64.6], "LAK": [4.7, 5.5, 16.6], "HSE06": [53.0, 53.9, 67.1]}}, {"nucleus": "⁶⁷Zn of atom 37", "neighbours": "O at 2.00, 2.01, 2.03, 2.31, 2.33 and 2.45 Å; nearest metal Zn at 2.81 Å", "from_the_defect_Å": 4.63, "in_the_perfect_film": "O at 1.94, 1.99, 2.06 and 2.15 Å; nearest metal Zn at 2.86 Å", "moved_from_there_Å": 0.19, "spin_in_s,_p_and_d": {"r²SCAN": "0.001 0.001 0.002", "LAK": "0.001 0.001 0.002", "HSE06": "0.001 0.001 0.001"}, "isotropic_coupling_MHz": {"r²SCAN": 5.3, "LAK": 5.6, "HSE06": 5.0}, "principal_values_MHz": {"r²SCAN": [4.8, 4.9, 6.2], "LAK": [5.1, 5.2, 6.5], "HSE06": [4.6, 4.7, 5.7]}}], "ESR_pattern's_standard_deviation_mT": {"whole": {"r²SCAN": 210.5, "LAK": 214.5, "HSE06": 247.9}, "without_the_nucleus_that_adds_most": {"r²SCAN": 7.0, "LAK": 3.1, "HSE06": 6.8}}, "run_times": ["r²SCAN single point with spin, and hyperfine couplings, in VASP (155 atoms): 2,648 s on 16 vCPUs (Intel Xeon).", "LAK single point with spin, and hyperfine couplings, in VASP (155 atoms): 1,511 s on 16 vCPUs (Intel Xeon).", "HSE06 single point with spin, and hyperfine couplings, in VASP (155 atoms): 2,948 s on 32 vCPUs (AMD EPYC)."]}